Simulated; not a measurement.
{"formula": "V2IrPd", "space_group": "P4/mmm", "property": "optical response and colour of a metal", "method": {"name": "r²SCAN", "program": "dft", "known_error": "In our tests on 21 metals, its reflectance near 633 nm missed the measured one by 4 percentage points in the median, but by 19 to 28 in copper, TiN and AuAl₂, and in an earlier test by 38 in VN."}, "notes": ["The spectrum is that of independent particles, without local fields or spin–orbit coupling. The free electrons' damping isn't calculated, but taken as 0.1 eV. The transitions between bands are smeared by 0.1 eV, and their lifetimes, which would smooth peaks and dips, are left out.", "A reflectance is a flat surface's at normal incidence, and the colour is that of its mirror reflection in daylight. They and ε are means over polarisations. The film is free-standing and has that mean ε, and the sunlight is AM1.5G. The sphere is far smaller than the wavelength, and a value for a range is a mean over photon energy. The dip is the lowest clear local minimum from 390 to 750 nm, and its place is only rough.", "These are the figures of the magnetic order that is given, and can change much with that order. The plasma energy and colour can be far off if the moments are false.", "The lowest plasmon is taken as the first energy at which ε₁ rises through zero with an ε₂ under 2, or under 5 if that zero is sharp. The strongest peak of energy loss can lie far higher. Over 8 eV ε₁ often grazes zero, so the plasmon can be many eV wide, and another zero could have counted. Its energy hasn't been tested against measurement.", "The remaining notes are on the crystal's structure and ground state.", "r²SCAN can give a metal moments that are too large, or that the real one lacks, and can choose the wrong order."], "structure": {"cell": {"a": 2.728, "c": 7.507}, "sites": [["V", "2g", 0, 0, 0.2402], ["Ir", "1c", 0.5, 0.5, 0], ["Pd", "1d", 0.5, 0.5, 0.5]], "relaxed_in": "r²SCAN", "starting_structure": "a calculated one from the Alexandria database"}, "values": {"unscreened_plasma_energy_of_free_electrons_eV": 4.47, "least_unscreened_plasma_energy_over_polarisations_eV": 3.89, "polarisation_of_plasmon_and_onset": "across c", "lowest_plasmon_eV": 11.65, "interband_onset_eV": null, "reflectance_percent": {"450 nm": 58, "550 nm": 61, "633 nm": 66, "650 nm": 66}, "permittivity_at_633_nm": {"ε1": -5.8, "ε2": 37}, "dip_in_reflectance": {"wavelength_nm": 480, "reflectance_percent": 57}, "interband_ε2": {"0.5 eV": 54, "0.75 eV": 58, "1 eV": 48, "1.25 eV": 40, "1.5 eV": 43, "2 eV": 35, "3 eV": 25, "5 eV": 9.9}, "plasmonic_quality_−ε1/ε2_at_633_nm": 0.16, "colour_CIELAB": {"L*": 83, "a*": 3, "b*": 3, "C*": 4}, "sunlight_absorbed_by_an_opaque_piece_percent": 37, "daylight_through_a_10_nm_film_percent": 15, "width_of_hyperbolic_range_eV": 0.0, "absorption_of_a_small_sphere_in_water_um2_per_um3": {"400 to 700 nm": 9.6, "700 to 1350 nm": 3.1}, "mean_interband_ε2_from_800_to_2500_nm": 49}, "ground_state": {"method": "r²SCAN", "program": "dft", "energy_above_hull_meV_per_atom": 77, "magnetic_order": "antiferromagnetic"}, "notes_on_the_results": {"notes": ["The free electrons' plasma energy is 4.47 eV (4.7 across c and 3.9 along c). The plasmon is given for light polarised across c, where the crystal conducts best. That polarisation's ε₁ first rises through zero at 0.79 eV, but with an ε₂ of 53 that is too damped to count as a plasmon. The lowest zero that is sharp, or has little loss, is the plasmon at 11.65 eV.", "Up to 8 eV, the mean ε₂ of the transitions between bands has a local peak of 61 at 0.6 eV. For light polarised across c, the ε₂ of the transitions between bands is already over 1 at 0.3 eV, the lowest energy that is looked at, so no onset is given. A clear window, in which it stays under 1 just above the plasmon, is looked for only where the plasmon lies under 5 eV.", "At 633 nm, depending on the polarisation, it reflects 67% across c and 63% along c, a contrast of 3 points by the unrounded values.", "The absorption of a small sphere of it in water has no strong, clear peak between 0.5 and 5 eV, but rises to 52 μm² per μm³ by 5 eV. The sphere's plasmon needs ε₁ near −3.5 and a small ε₂.", "From 2.66 eV to 3.55 eV, ε₁ is negative for one polarisation and positive for another, and that is the widest of several such stretches. But to count as hyperbolic it has to be larger in size than ε₂ in both, and no such range is 0.05 eV wide. Within that stretch it comes nearest at 3.00 eV, where ε is −7.9 + 28i across c and 3.7 + 19i along c."]}, "run_times": {"this_property": ["r²SCAN single point with independent-particle optics (8 atoms, 1,944 k-points, 140 bands, k·p interpolation between the k-points, spin-polarised): 2.2 min on 16 vCPUs (AMD EPYC)."]}}